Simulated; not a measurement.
{"step": "cyclo[CH(SiH3)CHCHCHCH]* → (Cp)* + SiH3*", "abbreviations": {"Cp": "cyclopentadienyl, C5H5"}, "face": "NiSi(111)", "about": "Part of a network of reactions for the thermal atomic layer deposition of NiSi on itself. The slab was cut from the crystal at rev-vdW-DF2's lattice (a = 5.156, b = 3.364, c = 5.600 Å), and is 8.2 Å thick, with its lowest 57% of atoms held and Ni and Si outermost. In rev-vdW-DF2 it had the lowest surface energy, by only 1 to 3%, of 39 endings of 9 low-index faces that aren't polar, each in its smallest cell, at chemical potentials midway between those of the film's equilibria with its two neighbouring solids. In rev-vdW-DF2's tests of this slab with Cl, CO and an adatom, a finer k-mesh than the energies' moved an energy of adsorption by up to 0.01 eV (0.8%), a wider cell (where the site was the same) by 0.009 eV (0.7%), and more held layers by 0.03 eV (2.3%), where the percentages are of those energies' mean size.", "method": "Plane-wave PAW DFT in our DFT code. rev-vdW-DF2 made the structures and vibrations, from starts that learned potentials proposed, and r²SCAN+rVV10, optB88-vdW and RPBE are single points on those structures. optB88-vdW is close kin to rev-vdW-DF2, so their agreement shows little, and RPBE has no dispersion, so it binds large fragments too weakly. A star marks what is adsorbed. Each fragment is alone in its cell on a clean face, where a film that grows is crowded and rough. Energies are electronic, with no zero-point energy unless they say so. The slab is Ni42Si48, with its lowest 51 atoms held, in a cell of 1.16 nm² by 25 Å, with a dipole correction. Its k-mesh is 2×2 shifted for structures and 3×3 shifted for energies, which are extrapolated from a Gaussian smearing of 0.2 eV. Each energy had a search for lower electronic states. rev-vdW-DF2's also tested for a magnet, and the other methods have spin only where it found one. Wavenumbers are with the slab held still, so by the reduced mass the stretch of a bond to one of its atoms is too low, by up to about half where that atom is much the lighter. Reactants and products are each at their lowest found, and apart, from runs that aren't among those timed here. For a metal complex that any cycle doses, a whole silane, H2, O2, O3 and N2O, that is only among the forms in which it lands from the gas. Free molecules and solids were relaxed in rev-vdW-DF2 too, in cells and meshes of their own, and each method has one cutoff for them and the slab. Atoms count as bonded within 1.22 times the sum of their covalent radii plus 0.1 Å, and hollows of different stacking aren't told apart.", "search": "The learned potential PET-MAD began 18 scans and 40 guesses with the bonds half made, and refined the lowest, which it also tried at 24 other places. Another learned potential climbed from 32 copies of the lowest tops. DFT tried 2 of the lowest paths, and a lower one may exist. Moves between sites and conformers are taken to be faster than the step. One calculator jumped between all these structures, which is the likely cause of any warning on its trajectory's energy.", "known_errors": ["Against 15 barriers of small molecules on Ru, Rh, Ir and NiAl, derived from measurements (three are those of functionals that match molecular beams, one of them RPBE), the mean absolute error was 0.41 eV (46% of the mean size) in rev-vdW-DF2, 0.50 (55%) in r²SCAN+rVV10, 0.35 (39%) in optB88-vdW and 0.16 (18%) in RPBE. On average rev-vdW-DF2 put the 7 from the gas 0.56 eV (77%) too low, the 5 splittings on the surface 0.29 eV (31%) too low and the 3 recombinations 0.28 eV (22%) too high. In rev-vdW-DF2, 29 differences between them of over 0.2 eV (0.87 on average) were 58% off, and 86% had the right sign. So rev-vdW-DF2 missed our pass mark (0.2 eV and 25%, with differences under 50% off and 85% right in sign). RPBE met it. Trends between faces are barely tested. No measured case had a halogen, a precursor or a large ligand, or was on Mo or a silicide.", "A random 162 steps were searched again on PET-MAD alone, about three times as hard and from another seed. In rev-vdW-DF2 its top was over 0.1 eV lower (about 14% of a typical barrier) in 24, and that much higher in 11. Only 10 of the lower ones were converged saddles that lead to the products, and those were at most 0.5 eV lower.", "As a test of the program alone, VASP made r²SCAN+rVV10 single points on the same structures for 1099 steps of smaller fragments without spin. Its barriers differed from our DFT code's by a mean 0.004 eV (0.6% of their mean size), and by at most 0.03."], "outcome": "The top is a saddle that was converged on DFT's forces, with a negative curvature along its mode. DFT relaxations from its two sides gave the structures before and after it. Those could stop at 0.05 eV/Å, so either may be a shelf and no true minimum. The saddle's mode hardly changes the reacting Si–C distance, so it's mainly another motion, such as a turn, a slide or an approach to the slab.", "top_above_the_reactants_eV": {"rev-vdW-DF2": 1.52, "r²SCAN+rVV10": 1.65, "optB88-vdW": 1.63, "RPBE": 1.67, "range": "0.15 eV, 9% of their mean size (0.13 eV without RPBE)"}, "top_above_the_free_molecule_eV": {"rev-vdW-DF2": -0.29, "r²SCAN+rVV10": -0.46, "optB88-vdW": -0.11, "RPBE": 1.14, "range": "1.60 eV, 320% of their mean size (0.35 eV without RPBE)", "signs": "differ, but only by RPBE's"}, "reaction_energy_eV": {"rev-vdW-DF2": -0.78, "r²SCAN+rVV10": -0.89, "optB88-vdW": -0.79, "RPBE": -0.74, "range": "0.15 eV, 19% of their mean size (0.11 eV without RPBE)", "signs": "agree"}, "rates": {"about": "By transition-state theory, at kT/h over the highest in free energy of the top and the two sides, with no tunnelling, diffusion or count of equivalent paths. Where two fragments meet, a constant is per site, and is to be multiplied by both coverages. The adsorbate's atoms vibrate harmonically on a rigid slab, with imaginary modes and those under 50 cm⁻¹ raised to that, which understates the entropy of what is loosely bound.", "°C": [200, 300, 400], "forward": {"rev-vdW-DF2_zero_point_change_to_the_top_eV": -0.05, "rev-vdW-DF2_prefactor_over_the_top_at_300_°C_per_s": "8.8e+12", "log10_rate_constant_per_s": {"rev-vdW-DF2": [-2.7, 0.0, 2.0], "r²SCAN+rVV10": [-4.1, -1.1, 1.1], "optB88-vdW": [-3.9, -0.9, 1.2], "RPBE": [-4.4, -1.3, 0.9], "range": [1.7, 1.3, 1.1], "range_without_RPBE": [1.4, 1.1, 0.9]}}, "backward": {"rev-vdW-DF2_zero_point_change_to_the_top_eV": -0.02, "rev-vdW-DF2_prefactor_over_the_top_at_300_°C_per_s": "1.9e+12", "log10_rate_constant_per_s": {"rev-vdW-DF2": [-12.0, -7.8, -4.8], "r²SCAN+rVV10": [-14.5, -9.8, -6.5], "optB88-vdW": [-13.3, -8.8, -5.7], "RPBE": [-13.2, -8.7, -5.6], "range": [2.5, 2.0, 1.7], "range_without_RPBE": [2.5, 2.0, 1.7]}}, "from_the_gas": {"about": "Of an ideal gas that is trapped at every collision, and then either leaves or takes this step, on 15 sites a nm².", "collisions_per_site_and_s_at_10_Pa": [8200.0, 7500.0, 6900.0], "log10_chance_per_collision": {"rev-vdW-DF2": [-3.2, -3.6, -3.9], "r²SCAN+rVV10": [-1.4, -2.2, -2.7], "optB88-vdW": [-5.1, -5.2, -5.3], "RPBE": [-18.3, -16.2, -14.6], "range": [16.9, 14.0, 11.9], "range_without_RPBE": [3.7, 3.0, 2.6]}}}, "in_rev-vdW-DF2": {"apart": {"cyclo[CH(SiH3)CHCHCHCH]*": "C to 1 Si (×3); C to 1 Ni", "(Cp)*": "C to 1 Si (×3)", "SiH3*": "Si to 1 Si"}, "along_the_path": {"before": {"eV_against_the_top_on_the_structures_mesh": -0.34, "parting_Si1–C5_Å": 2.15, "bonded": "Si to 2 Ni and 2 Si; H to 1 Ni; C to 1 Ni; C to 1 Si (×2)"}, "top": {"eV_against_the_top_on_the_structures_mesh": 0.0, "parting_Si1–C5_Å": 2.32, "bonded": "Si to 2 Ni and 2 Si; H to 1 Ni; C to 1 Ni; C to 1 Si"}, "after": {"eV_against_the_top_on_the_structures_mesh": -0.92, "parting_Si1–C5_Å": 3.25, "bonded": "Si to 2 Ni and 1 Si; H to 1 Ni; C to 1 Si"}}, "at_the_top": {"bonds_to_the_slab_Å": {"Si1–Ni(s)": [2.25, 2.4], "Si1–Si(s)": [2.85, 2.92], "H4–Ni(s)": [1.59], "C5–Ni(s)": [2.16], "C13–Si(s)": [1.99]}, "own_bonds_Å": {"Si1–H2": 1.5, "Si1–H3": 1.5, "Si1–H4": 1.66, "Si1–C5": 2.32, "C5–C7": 1.48, "C7–C9": 1.41, "C9–C11": 1.39, "C5–C13": 1.53, "C11–C13": 1.46}, "bader_charge_e": -0.44, "bader_charges_e": {"Si1": 2.04, "C5": -0.27, "C7": -0.11, "C9": -0.02, "C11": -0.05, "C13": -0.51}, "work_function_eV": {"clean": 4.92, "with_it": 4.26}, "d_band_centre_of_the_bonded_atoms_when_clean_eV": -1.96, "largest_move_of_a_slab_atom_Å": 0.28, "wavenumbers_cm-1": "145i 95 115 132 170 184 204 308 333 440 480 504 563 726 729 754 770 781 796 855 888 900 904 956 1010 1050 1055 1078 1142 1221 1277 1302 1376 1420 1507 2089 2102 2833 3009 3093 3110 3125", "structure_Å": "Si1 0.00 0.00 1.71; H2 -1.23 0.09 2.55; H3 1.17 -0.32 2.58; H4 -0.20 -1.55 1.16; C5 0.54 2.24 2.01; H6 0.23 1.73 2.95; C7 1.96 2.64 2.09; H8 2.78 1.93 2.19; C9 2.02 4.01 2.43; H10 2.94 4.56 2.63; C11 0.75 4.57 2.38; H12 0.52 5.62 2.53; C13 -0.22 3.57 1.93; H14 -1.25 3.59 2.30; Ni(s) -0.22 -1.15 -0.38; Si(s) 1.99 -0.30 -0.41; Si(s) -1.88 0.82 -0.27; Ni(s) 0.37 1.43 0.01; Si(s) -0.20 3.78 -0.05"}}, "notes": ["cyclo[CH(SiH3)CHCHCHCH]* is taken as it lands from the gas, with no full bond from its Si to the slab. A form with one may be much lower, and may be the one in which it lands on another face."], "run_times": ["a search for a fragment's poses with the learned potential PET-MAD (104 atoms): 1,374 s on 16 vCPUs (AMD EPYC).", "a search for a step's saddles with the learned potential PET-MAD (104 atoms): 3,006 s on 16 vCPUs (AMD EPYC).", "rev-vdW-DF2 search for a saddle and its ends in our DFT code, with the learned potential PET-MAD choosing the steps, 2 runs (104 atoms): 582 to 682 s each on 16 vCPUs (AMD EPYC).", "rev-vdW-DF2 relaxation of a slab in our DFT code (90 atoms): 40 s on 16 vCPUs (AMD EPYC).", "rev-vdW-DF2 single point on a slab in our DFT code, with a search for lower electronic states, 3 runs (90 to 104 atoms): 27 to 339 s each on 16 vCPUs (AMD EPYC).", "r²SCAN+rVV10 single point on a slab in our DFT code, with a search for lower electronic states, 2 runs (90 to 104 atoms): 126 to 176 s each on 16 vCPUs (AMD EPYC).", "optB88-vdW single point on a slab in our DFT code, with a search for lower electronic states, 2 runs (90 to 104 atoms): 44 to 93 s each on 16 vCPUs (AMD EPYC).", "RPBE single point on a slab in our DFT code, with a search for lower electronic states, 2 runs (90 to 104 atoms): 29 to 48 s each on 16 vCPUs (AMD EPYC).", "searches for saddles and their ends with a learned potential, and not DFT (104 atoms): 25 s on one shared H100.", "rev-vdW-DF2 force constants of an adsorbate by finite differences in our DFT code, 3 runs (104 atoms): 493 to 631 s each on 16 vCPUs (AMD EPYC)."]}